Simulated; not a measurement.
{"molecule": "ZnH(NHtBu)", "what": "The cross section and rate for the ionisation of (tert-butylamido)hydridozinc by electrons, with its polarisability, in the gas", "formula": "C4H11NZn", "ligands": {"NHtBu": "tert-butylamido"}, "about": "Each species is calculated as one molecule in vacuum, in its lowest form found. Molecules are chosen to fill series, and some have never been made.", "series": ["The ions of MH(NHtBu), in the gas", "The ions of Zn(NHtBu)X, in the gas", "The ions of ZnHX, in the gas", "The ions of ZnH₂₋ₙ(NHtBu)ₙ, in the gas"], "method": {"structure": "The lowest form found of the neutral, a singlet, from starts that the learned potential OrbMol-v2 proposed. It was relaxed in ωB97X-D3(BJ), in PySCF.", "cross_section": "The binary-encounter-Bethe (BEB) model of Kim and Rudd (Phys. Rev. A 50, 3954), a formula with no fitted constant, on the binding and kinetic energies of Hartree–Fock orbitals from PySCF 2.15.1. Those are in def2-TZVP. The level with the largest share (99%) of the orbital that ωB97X-D3(BJ)'s ion lacks is moved to ωB97M-V's vertical ionisation energy, as is any that lies above that, and the others keep Hartree–Fock's energies, which are often too deep. The rates depend strongly on those levels, so they're rougher than the peak. It's the total over all the ions that a collision gives, but leaves out excitation followed by autoionisation. Orbitals of like energies are listed together. Atoms beyond Ne have that basis uncontracted, and SBKJC core potentials, after Huo and Kim (Chem. Phys. Lett. 319, 576). Ionisation from those cores is left out.", "on_G₀W₀'s_levels": "The same sum, on ωB97X-D3(BJ)'s orbitals in that basis, with their binding energies from PySCF's G₀W₀ (density-fitted, by analytic continuation), and with no level moved. Each estimates a band of the photoelectron spectrum, without spin–orbit coupling, though beyond about 20 eV a real band often breaks up into satellites. Levels that DFT puts deeper than 40 eV only keep DFT's energies, and are marked so. A level's make-up is Löwdin's, in the free atoms' orbitals.", "dipole_and_polarisability": "ωB97M-V without its VV10 term, in PySCF, with all electrons in x2c-TZVPPall and diffuse functions. The polarisability is the electronic part alone, from the dipole in small static fields."}, "checks_against_measurements": ["On 13 measured peak cross sections of main-group molecules (etchants, CO2 and halides of Si, Ga, Ge and Sn), BEB on Hartree–Fock's levels is off by a mean of 1.54 Å² (20.6%), and it misses the limits that were set beforehand (20% in values, 50% in their differences, and 85% of those with the right sign). Its mean signed error is -9.8%, and its largest is 3.71 Å². Its differences between related molecules are 38% off, and 10 of the 11 that are clearly not zero have the right sign. On those 13, BEB on G₀W₀'s levels is off by 22.7%, and misses the limits too. On 7 more (alcohols, oxides of nitrogen and C2H2), which are too few to judge, the two are off by 12.5% and 20.6%, or 16.1% and 19.5% with a rough value for SiMe4.", "The rates, and the cross sections away from the peak, aren't checked.", "On 240 measured photoelectron bands up to 20 eV, of 50 small closed-shell molecules with no metal (matched in order), G₀W₀ is off by a mean of 0.24 eV (1.6%) and at most 1.0 eV, which passes the limit of 3% that was set beforehand. On 58 measured first bands of closed shells, many with heavy atoms, G₀W₀ is off by a mean of 0.15 eV (1.3%) and at most 0.5 eV, which passes the limit of 3% that was set beforehand. Radicals' aren't checked.", "On 16 measured polarisabilities (of hydrides, halides, three metallocenes and OsO4), ωB97M-V is off by a mean of 0.31 Å³ (3.6%), which passes the limit of 6% that was set beforehand, as do its trends. It had no case like this one, so this counts as unchecked."], "vertical_ionisation_energy_eV": {"ωB97M-V": 8.05, "PBE0-D3(BJ)": 7.89, "r²SCAN-D4": 7.85, "B2GP-PLYP-D3(BJ)": 8.05, "CCSD(T)": 8.13}, "Hartree–Fock_orbitals_[binding_eV,kinetic_eV,electrons]": [[9.2, 45.4, 2, "moved to the ionisation energy"], [11.4, 27.0, 2], [12.3, 35.1, 2], [12.8, 33.7, 2], [13.0, 40.6, 2], [13.8, 28.3, 2], [13.9, 36.9, 2], [14.6, 27.2, 2], [15.0, 30.6, 2], [16.2, 33.7, 2], [16.4, 27.0, 2], [17.1, 34.2, 2], [19.9, 62.5, 2], [21.5, 287.9, 10], [25.2, 34.8, 4], [27.3, 45.6, 2], [31.5, 43.2, 2], [106.0, 151.2, 6], [158.3, 79.2, 2], [305.3, 435.9, 8], [421.8, 601.9, 2]], "BEB_cross_section_Å²": {"10 eV": 0.348, "12 eV": 0.757, "15 eV": 2.14, "20 eV": 5.53, "30 eV": 10.6, "50 eV": 15.0, "70 eV": 16.1, "100 eV": 15.8, "200 eV": 12.9, "500 eV": 7.87, "1000 eV": 4.89}, "its_peak": {"eV": 78, "Å²": 16.1}, "BEB_rate_coefficient_for_Maxwellian_electrons_m³_per_s": {"kT = 2 eV": {"value": 4.9e-16, "with_the_methods'_highest_and_lowest_ionisation_energies": [4.7e-16, 5.4e-16]}, "kT = 3 eV": {"value": 3.4e-15, "with_the_methods'_highest_and_lowest_ionisation_energies": [3.3e-15, 3.6e-15]}, "kT = 5 eV": {"value": 2.1e-14, "with_the_methods'_highest_and_lowest_ionisation_energies": [2e-14, 2.1e-14]}, "kT = 10 eV": {"value": 1.1e-13, "with_the_methods'_highest_and_lowest_ionisation_energies": [1.1e-13, 1.1e-13]}}, "on_G₀W₀'s_levels": {"G₀W₀_levels_[binding_eV,kinetic_eV,electrons,make-up]": [[8.2, 48.8, 2, "81% N 2p"], [10.9, 32.4, 2, "44% H 1s, 27% N 2p"], [11.9, 35.2, 4, "56% C 2p, 30% H 1s"], [12.3, 52.6, 2, "30% C 2p, 23% H 1s"], [13.0, 41.0, 2, "41% C 2p, 32% H 1s"], [13.1, 29.1, 2, "57% C 2p, 42% H 1s"], [13.8, 28.3, 2, "59% C 2p, 35% H 1s"], [14.1, 40.1, 2, "51% C 2p, 30% H 1s"], [15.1, 50.3, 2, "57% C 2p, 24% H 1s"], [15.2, 33.1, 2, "64% C 2p, 26% H 1s"], [15.7, 84.9, 2, "44% C 2p, 20% H 1s"], [16.9, 257.1, 2, "83% Zn 3d"], [16.9, 293.7, 6, "96% Zn 3d"], [17.3, 210.2, 2, "69% Zn 3d"], [18.3, 61.2, 2, "24% H 1s, 22% C 2p"], [22.3, 35.5, 4, "48% C 2s, 32% H 1s"], [23.7, 45.2, 2, "29% C 2s, 27% N 2s"], [26.9, 43.3, 2, "39% C 2s, 31% N 2s"], [90.4, 150.6, 6, "100% Zn 3p", "DFT's"], [137.6, 78.8, 2, "99% Zn 3s", "DFT's"], [279.5, 435.5, 8, "99% C 1s", "DFT's"], [391.0, 601.4, 2, "100% N 1s", "DFT's"]], "BEB_cross_section_Å²": {"10 eV": 0.282, "12 eV": 0.737, "15 eV": 2.5, "20 eV": 6.23, "30 eV": 11.6, "50 eV": 16.2, "70 eV": 17.4, "100 eV": 17.1, "200 eV": 14.1, "500 eV": 8.7, "1000 eV": 5.43}, "its_peak": {"eV": 78, "Å²": 17.4}, "BEB_rate_coefficient_for_Maxwellian_electrons_m³_per_s": {"kT = 2 eV": 4.9e-16, "kT = 3 eV": 3.6e-15, "kT = 5 eV": 2.3e-14, "kT = 10 eV": 1.2e-13}, "agreement": "Its first level, at 8.24 eV, is 2% above ωB97M-V's vertical ionisation energy. Its peak is 8% above that on Hartree–Fock's levels, and its rate at kT = 3 eV is 8% above theirs."}, "in_ωB97M-V": {"dipole_moment_D": 0.65, "mean_polarisability_Å³": 12.8}, "atoms_in_ωB97X-D3(BJ)_Å": "Zn 0.000 0.000 0.000; H -1.244 -0.699 -0.538; C 2.807 0.691 2.694; C 2.631 0.207 1.245; C 3.902 0.525 0.440; C 2.389 -1.306 1.239; N 1.471 0.852 0.633; H 2.950 1.784 2.718; H 3.682 0.225 3.176; H 1.910 0.455 3.287; H 4.795 0.056 0.886; H 4.073 1.613 0.407; H 3.797 0.168 -0.597; H 3.233 -1.852 1.689; H 2.266 -1.677 0.206; H 1.483 -1.558 1.819; H 1.568 1.857 0.604", "run_times": ["ωB97X-D3(BJ) relaxations of a neutral species, with its vibrations, and its single points in four functionals and with spin–orbit coupling, and its ions at that structure, its Hartree–Fock orbitals and its dipole in small fields, in PySCF (17 atoms): 474 s on 8 vCPUs (Intel Xeon).", "ωB97X-D3(BJ) single points of a neutral and its cation, with the neutral's Hartree–Fock orbitals and G0W0 levels, in PySCF (17 atoms): 110 s on 4 vCPUs (Intel Xeon)."]}